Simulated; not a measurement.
{"formula": "Ti8CN4", "space_group": "R-3m", "property": "plasma frequency and Fermi velocity", "method": {"name": "r²SCAN", "program": "The DFT code and BoltzTraP2 26.3.1", "known_error": "In our tests on 28 metals, its plasma frequencies missed the measured ones by 13% in the median and were mostly too high, most of all in the magnets Fe and FeSn, at 1.7 and 2.6 times the measured."}, "notes": ["BoltzTraP2 interpolated the bands from 146 irreducible k-points. The sums over the Fermi surface are at 300 K, without spin–orbit coupling. The plasma frequency is Drude's, unscreened. All electrons are taken to have one mean free path λ, which isn't calculated. Correlations that make electrons heavier are left out."], "values": {"plasma_frequency_eV": 3.27, "rms_fermi_velocity_1e5_m_per_s": 3.04, "resistivity_times_mean_free_path_1e-16_ohm_m2": 14.5, "lowest_plasma_frequency_eV": 2.85, "highest_plasma_frequency_eV": 3.46, "resistivity_times_mean_free_path_along_best_axis_1e-16_ohm_m2": 13.4, "resistivity_times_mean_free_path_along_worst_axis_1e-16_ohm_m2": 17.3}, "structure": {"cell": {"a": 5.98, "c": 14.677}, "sites": [["Ti", "6c", 0, 0, 0.2457], ["Ti", "18h", 0.1637, 0.8363, 0.0871], ["C", "3a", 0, 0, 0], ["N", "3b", 0, 0, 0.5], ["N", "9d", 0.5, 0, 0.5]], "relaxed_in": "r²SCAN", "starting_structure": "a calculated one from the Alexandria database"}, "ground_state": {"method": "r²SCAN", "program": "dft", "energy_above_hull_meV_per_atom": 31, "magnetic_order": "none"}, "notes_on_the_results": {"notes": ["The plasma frequency is 3.46 eV in the ab plane and 2.85 along c, with a root mean square of 3.27.", "The resistivity times λ is 13.4 × 10⁻¹⁶ Ω m² in the ab plane and 17.3 along c, with a harmonic mean of 14.5."]}, "run_times": {"this_property": ["r²SCAN single point with band energies (13 atoms, 7×7×7 k-mesh, bands at 65 k-points): 11 s on 4 vCPUs (AMD EPYC).", "r²SCAN single point with band energies, 2 runs (13 atoms, 7×7×7 k-mesh): 8 s (bands at 320 k-points) and 9 s (bands at 146 k-points) on 16 vCPUs (AMD EPYC).", "BoltzTraP2, band interpolation and Boltzmann transport, 2 runs (13 atoms, 5 bands): 4 s (65 irreducible k-points) and 4 s (146 irreducible k-points) on 4 vCPUs (Intel Xeon).", "Together these used 5.8 vCPU-minutes."]}}